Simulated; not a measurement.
{"formula": "CaMnFeF6", "space_group": "P4_2nm", "property": "lattice thermal conductivity", "of": {"temperature_K": 300}, "method": {"name": "the phonons' Boltzmann equation with three-phonon, four-phonon and isotope scattering but none by spins, and wave-like tunnelling between branches, on forces from r²SCAN+U", "program": "The DFT code, phono3py 4.13 and FourPhonon 1.3, with our own scripts for the force constants", "known_error": "In our test of r²SCAN near 300 K on 7 crystals with such strongly damped phonons, it was typically a factor of 1.4 from the measured value, and mostly too low. None of those was a metal or a magnet, or held hydrogen."}, "notes": ["The crystal is taken as perfectly ordered, and any mixing of its elements on one kind of site, as in a solid solution, would usually lower the conductivity, and greatly if their masses differ widely.", "The conductivity is a mean over directions, for the perfect lattice as it is at 0 K, whether or not that survives to this temperature.", "The force constants were fitted to the forces in 78 randomly displaced supercells, with Born charges found by perturbation theory with PBEsol+U, on the crystal as relaxed in that, with a U of 3.5 eV on Fe and 3.9 eV on Mn.", "The forces are those of the ferrimagnetic state that was calculated, at 0 K. Heat that the spins carry is left out, and so is their scattering of phonons. That scattering would lower the lattice's part, above all where the spins are disordered. In our test at 300 K, MnF₂, MnO and MnTe, and NiO and Fe₂O₃ with a U, came out at 0.7 to 1.4 times their measured conductivities, but Cr₂O₃ at 3.4 times.", "The strongest bonds set the cubic forces' share, which says little of a loosely held atom.", "The carriers' medians are weighted by the heat that each mode carries, and that of the free path needn't be the product of the other two. These medians follow whichever modes still carry the heat, so more scattering can raise them.", "Branches are counted from the lowest at each wavevector.", "The phonons' mesh has 405 wavevectors, and a listed mode's share of the heat is that of all its equivalent wavevectors together. The modes nearest Γ also stand for the longer waves that the mesh misses, so their shares, and those of the lowest frequencies, depend on the mesh. The four-phonon rates are sampled at random, so the lifetime and share of a mode that is scattered mostly that way can be far off.", "Tunnelling between branches is in the conductivity, and is left out of the shares of the heat and of the medians.", "An element's sites are numbered in the order in which the structure lists them.", "The heat capacity and the diffusivity too are the vibrations' alone.", "Wavevectors q are in the reciprocal axes of the conventional cell.", "The remaining notes are on the crystal's structure and ground state.", "In our tests on five chlorides and bromides, the gap in r²SCAN with a U was up to 1.5 eV too narrow. We have tested no fluoride, whose gap may be several eV too narrow.", "r²SCAN+U can choose the wrong magnetic order, or give one to a crystal that really has none."], "caution": "Some of these results are doubtful; see the notes after them.", "structure": {"cell": {"a": 4.931, "c": 10.138}, "sites": [["Ca", "2a", 0, 0, 0], ["Mn", "2a", 0, 0, 0.3331], ["Fe", "2a", 0, 0, 0.6672], ["F", "4c", 0.1837, 0.1837, 0.5013], ["F", "4c", 0.1999, 0.1999, 0.8256], ["F", "4c", 0.2082, 0.2082, 0.1736]], "relaxed_in": "r²SCAN+U (U = 1.7 eV on Mn and 2.5 eV on Fe)", "starting_structure": "a calculated one from the Alexandria database"}, "values": {"conductivity_W_per_m_K": 3.6, "conductivity_by_axis_W_per_m_K": {"a": 3.2, "b": 3.2, "c": 4.2}, "isotopically_pure_conductivity_W_per_m_K": 3.6, "conductivity_in_100_nm_grains_W_per_m_K": 3.1, "conductivity_by_axis_within_one_100_nm_grain_W_per_m_K": {"a": 2.8, "b": 2.8, "c": 3.6}, "frequency_below_which_heat_is_carried_in_100_nm_grains_cm-1": {"50%": 77, "90%": 213}, "percent_of_heat_by_the_lowest_three_branches_in_100_nm_grains": 44, "lattice_thermal_diffusivity_mm2_per_s": 1.3, "isochoric_heat_capacity_MJ_per_m3_K": 2.65, "heat_carriers": {"median_free_path_nm": 7.5, "median_speed_km_per_s": 2.7, "median_lifetime_ps": 2.5, "percent_of_heat_capacity_that_carries_half_the_heat": 1.8}, "frequency_below_which_heat_is_carried_cm-1": {"50%": 68, "90%": 198}, "percent_of_heat_by_frequency_cm-1": {"0 to 50": 37, "50 to 100": 29, "100 to 150": 14, "150 to 200": 11, "200 to 250": 4, "250 to 300": 3, "over 300": 3}, "percent_of_heat_by_branch": {"1": 25, "2": 17, "3": 10, "4": 6, "5": 3, "6": 2, "7 to 54": 37}, "modes_that_carry_the_most_heat": [{"branch": 1, "at": "q = (1/9, 0, 1/5)", "equivalent_wavevectors": 8, "frequency_cm-1": 27, "speed_km_per_s": 2.7, "lifetime_ps": 25, "percent_of_heat": 3.4}, {"branch": 1, "at": "q = (1/9, 0, 0)", "equivalent_wavevectors": 4, "frequency_cm-1": 20, "speed_km_per_s": 2.7, "lifetime_ps": 36, "percent_of_heat": 3.1}, {"branch": 3, "at": "q = (0, 0, 1/5)", "equivalent_wavevectors": 2, "frequency_cm-1": 43, "speed_km_per_s": 6.5, "lifetime_ps": 14, "percent_of_heat": 3.0}, {"branch": 2, "at": "q = (1/9, 0, 1/5)", "equivalent_wavevectors": 8, "frequency_cm-1": 37, "speed_km_per_s": 3.8, "lifetime_ps": 9.9, "percent_of_heat": 2.8}, {"branch": 4, "at": "q = (1/9, 0, 1/5)", "equivalent_wavevectors": 8, "frequency_cm-1": 58, "speed_km_per_s": 5.8, "lifetime_ps": 3.9, "percent_of_heat": 2.5}, {"branch": 1, "at": "q = (2/9, 1/9, 0)", "equivalent_wavevectors": 8, "frequency_cm-1": 44, "speed_km_per_s": 4.9, "lifetime_ps": 6.8, "percent_of_heat": 2.5}, {"branch": 1, "at": "q = (2/9, 1/9, 1/5)", "equivalent_wavevectors": 16, "frequency_cm-1": 42, "speed_km_per_s": 3.2, "lifetime_ps": 7.9, "percent_of_heat": 2.4}, {"branch": 2, "at": "q = (1/9, 1/9, 1/5)", "equivalent_wavevectors": 8, "frequency_cm-1": 41, "speed_km_per_s": 3.4, "lifetime_ps": 12, "percent_of_heat": 2.3}], "heat_capacity_weighted_anharmonic_linewidth_percent_of_frequency": 4.5, "cubic_forces_at_classical_thermal_displacements_percent_of_harmonic": 24, "four_phonon_percent_of_heat_carrying_phonons_scattering": 22, "tunnelling_percent_of_conductivity": 23}, "ground_state": {"method": "r²SCAN+U", "program": "dft", "energy_above_hull_meV_per_atom": 36, "magnetic_order": "ferrimagnetic"}, "notes_on_the_results": {"notes": ["The conductivity would be 29% higher without four-phonon scattering, and unchanged in the relaxation-time approximation.", "Our own correction for the longest sound waves, which phono3py's mesh samples poorly, gives 8% of the conductivity.", "The grains' walls are taken to scatter every phonon. The conductivity in grains includes 0.81 W/(m K) of tunnelling, which was calculated again with the walls' scattering added to the modes' widths. The values by axis within one grain include tunnelling.", "Tunnelling isn't calculated again for the mean values without four-phonon scattering and with one isotope of each element, but is held at 0.81 W/(m K).", "By the fitted force constants, the lowest optical mode at Γ is 40 cm⁻¹, moving the atoms mostly perpendicular to c, with 100% of its kinetic energy on F (43% on F1 and 32% on F2); and the lowest mode of the waves that double the cell, at Z, is 41 cm⁻¹, moving the atoms mostly perpendicular to c, with 38% of its kinetic energy on F (16% on F2 and 15% on F3), 21% on Ca, 21% on Mn and 20% on Fe. A mode can be low because its atoms are heavy, so these shares needn't show which atom is held most loosely.", "At 300 K its phonons are strongly damped. Heat then also shifts their frequencies, which is left out, and can change the value by a third or more.", "A separate calculation of its harmonic spectrum, by frozen waves, found no imaginary mode at its own wavevectors."]}, "run_times": {"this_property": ["Drawing of randomly displaced supercells: 2 s on 4 vCPUs (AMD EPYC).", "r²SCAN+U single point, 82 runs (spin-polarised): from 16 s (54 atoms, 2×2×2 k-mesh) to 5.8 min (90 atoms, 2×2×2 k-mesh) on 16 vCPUs, summing to 2.4 h.", "PBEsol+U single point, 5 runs (18 atoms, spin-polarised): from 18 s (32 k-points, light settings) to 62 s (192 k-points) on 4 vCPUs (Intel Xeon), summing to 2.6 min.", "PBEsol+U search for the lowest filling of the orbitals, 2 runs (18 atoms, 18 k-points, spin-polarised, light settings): 22 to 29 s each on 4 vCPUs (Intel Xeon).", "PBEsol+U relaxation (18 atoms, 75 k-points, spin-polarised, 5 steps): 21 s on 16 vCPUs (Intel Xeon).", "PBEsol+U single point with band energies (18 atoms, 192 k-points, bands at 47 k-points, spin-polarised): 28 s on 16 vCPUs (Intel Xeon).", "PBEsol+U single point with band energies (18 atoms, 192 k-points, bands at 15 k-points, spin-polarised): 77 s on 4 vCPUs (Intel Xeon).", "PBEsol+U DFPT permittivity and Born charges with their ground state (18 atoms, 64 k-points, 64-point k-mesh for the field's response in a reduced basis, spin-polarised): 4.5 min on 16 vCPUs (Intel Xeon).", "phono3py and FourPhonon, phonon Boltzmann transport with three-phonon scattering and randomly sampled four-phonon processes, after a fit of force constants to given forces (18 atoms, 405 three-phonon q-points): 3.2 min on 16 vCPUs (Intel Xeon).", "Together these used 41 vCPU-hours."]}}